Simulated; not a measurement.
{"formula": "Sr4Mn3Ge3O15", "space_group": "P6_3/m", "property": "relaxed structure and formation energy", "method": {"name": "r²SCAN+U (U = 1.7 eV on Mn)", "program": "dft", "known_error": "On oxides and halides with a U in our tests, it missed measured formation enthalpies by 0.03 eV per atom and volumes by 1% on average. Its competing phases and elements may have used one too. Put on one zero, their energies agreed within 0.13 meV per atom in nine of ten, but about one magnetic run in fifty ended in another state."}, "notes": ["A learned potential took the relaxation's first steps, and DFT finished it. No distortion of lower symmetry was looked for, except any that an order of spins or orbitals brings, so the crystal may be unstable against one.", "The hull is built from a list of measured and predicted phases of these elements, in the same method. Most of those were relaxed by a learned potential and then loosely by DFT, which in a few left the potential's cell as it was.", "The energies of the metals with a U, and of O₂, F₂ and Cl₂, each have a shift that is fitted to measured formation enthalpies.", "The states at the Fermi level are averaged over about 0.1 eV.", "A label such as Sr1 counts that element's sites, in the structure's order.", "The formation energy is relative to fcc Sr (ferromagnetic in r²SCAN, unlike the real metal; the moments lower that metal by about 8 meV per Sr atom), Mn's fitted energy, diamond Ge and O₂'s fitted energy.", "Our list of phases has no other structure of this formula, so none was compared.", "r²SCAN+U can choose the wrong magnetic order, or give one to a crystal that really has none."], "caution": "Some of these results are doubtful; see the notes after them.", "values": {"formation_energy_eV_per_atom": -2.488, "energy_above_hull_meV_per_atom": 0, "band_gap_eV": 0.0, "states_at_fermi_level_per_eV_per_atom": 0.14, "unenhanced_sommerfeld_coefficient_mJ_per_K2_per_mol_of_atoms": 0.34, "density_g_per_cm3": 4.82, "volume_Å3_per_atom": 13.41, "magnetic_order": "ferromagnetic", "kind_of_order_is_decided_in_this_method": true, "net_moment_μB_per_formula_unit": 11.0, "dimensions_of_bonding": 3, "is_polar": false, "nearest_neighbours_Å": {"Ge–O": 1.75, "Mn–O": 1.91, "Sr–O": 2.48}, "neighbours": {"Sr1": "9 O (6 at 2.58 and 3 at 2.71 Å)", "Sr2": "8 O (6 at 2.48 to 2.72 and 2 at 3.08 Å)", "Mn": "6 O (2 at 1.91, 2 at 1.98 and 2 at 2.09 Å) [MnO₆ octahedron, angles 80 to 100°]", "Ge": "4 O (2 at 1.75, 1 at 1.76 and 1 at 1.77 Å) [GeO₄ tetrahedron, angles 100 to 116°]", "O1": "2 Mn at 1.91 Å (105° apart) and 2 Sr at 2.66 and 2.71 Å", "O2": "1 Ge at 1.76 Å and 4 Sr (1 at 2.48, 1 at 2.56 and 2 at 3.08 Å)", "O3": "1 Ge at 1.77 Å, 2 Mn at 2.09 Å and 1 Sr at 2.72 Å", "O4": "1 Ge at 1.75 Å, 1 Mn at 1.98 Å (Ge–O–Mn 115°) and 2 Sr at 2.55 and 2.58 Å"}, "shortest_distances_of_other_pairs_Å": {"Mn–Mn": 3.04, "Mn–Ge": 3.15, "Sr–Ge": 3.3, "Sr–Mn": 3.59, "Sr–Sr": 3.8}, "lowest_mixture_of_other_formulas": [{"formula": "SrGeO3", "space_group": "P-1", "share_of_atoms": 0.6, "formation_energy_eV_per_atom": -2.61, "structure_is_from": "the Materials Project"}, {"formula": "SrMn7O12", "space_group": "Im-3", "share_of_atoms": 0.267, "formation_energy_eV_per_atom": -2.163, "structure_is_from": "the Materials Project"}, {"formula": "SrMnO3", "space_group": "C222_1", "share_of_atoms": 0.133, "formation_energy_eV_per_atom": -2.551, "structure_is_from": "the Materials Project"}], "energy_above_that_mixture_meV_per_atom": -5}, "measured": ["Measured at an unlisted temperature: a = 11.228 Å and c = 6.082 Å (West et al., Journal of Solid State Chemistry, 2013; COD 1562514). The relaxed volume is 1.0% larger. In the measured cell, the relaxed fractional coordinates put every atom within 0.06 Å of its measured place.", "Measured: volume 13.28 Å³/atom (293 K, diffraction)."], "structure": {"cell": {"a": 11.278, "c": 6.086}, "sites": [["Sr", "2c", "1/3", "2/3", 0.25], ["Sr", "6h", 0.115, 0.2782, 0.25], ["Mn", "6g", 0.5, 0, 0], ["Ge", "6h", 0.4076, 0.2225, 0.25], ["O", "6h", 0.0727, 0.6175, 0.25], ["O", "6h", 0.2271, 0.1373, 0.25], ["O", "6h", 0.4335, 0.0798, 0.25], ["O", "12i", 0.162, 0.4757, 0.506]], "relaxed_in": "r²SCAN+U (U = 1.7 eV on Mn)", "before_relaxation": {"source": "a measured one from the Crystallography Open Database", "space_group": "P6_3/m", "cell": {"a": 11.228, "c": 6.082}, "sites": [["Sr", "2c", "1/3", "2/3", 0.25], ["Sr", "6h", 0.1151, 0.2776, 0.25], ["Mn", "6g", 0.5, 0, 0], ["Ge", "6h", 0.4076, 0.2226, 0.25], ["O", "6h", 0.0718, 0.6157, 0.25], ["O", "6h", 0.2295, 0.1362, 0.25], ["O", "6h", 0.4282, 0.0779, 0.25], ["O", "12i", 0.162, 0.4764, 0.5065]]}}, "notes_on_the_results": {"notes": ["Through its 9 O, Sr1 shares faces with 3 Sr, edges with 6 Mn, and corners with 6 Ge. Through its 8 O, Sr2 shares a face with 1 Sr, edges with 4 Sr, 2 Mn and 3 Ge, and corners with 4 Sr, 2 Mn and 1 Ge. Through its 6 O, Mn shares edges with 4 Sr and 2 Mn, and corners with 2 Sr and 4 Ge. Through its 4 O, Ge shares edges with 3 Sr, and corners with 3 Sr and 4 Mn.", "The relaxed crystal is itself among the listed phases, and the Materials Project or the COD lists a sample in its space group.", "Occupations of the d shells' natural orbitals, out of 1 for each spin, with U = 1.7 eV on Mn: Mn, majority 1.00 × 2, 0.99, 0.84, 0.49 and minority 0.26, 0.18, 0.10, 0.07, 0.06.", "The electrons with a U may settle in several states, and this is the lowest that a search found in this cell.", "Its Fermi level lies about 0.5 eV above a gap of about 0.6 eV, with 4 electrons between them for every 50 atoms, and about 0.3 eV below a gap of about 0.9 eV, with 2 holes between them for every 50 atoms.", "The crystal comes out as a metal with its U, which suits insulators: a U favours moments, and an order of charges or orbitals that would open a gap can be missed."]}, "run_times": {"relaxation_and_ground_state": ["The learned potential PET-OMat, first guess at the structure, which DFT may not use (50 atoms): 10 s on 4 vCPUs (Intel Xeon).", "r²SCAN+U single point, 3 runs (50 atoms, spin-polarised): from 25 s (12 k-points, light settings) to 46 s (16 k-points) on 4 vCPUs, summing to 1.8 min.", "r²SCAN+U single point, 9 runs (spin-polarised): from 38 s (50 atoms, 54 k-points, light settings) to 10 min (100 atoms, 144 k-points) on 16 vCPUs, summing to 28 min.", "r²SCAN+U single point, 4 runs (spin-polarised): from 3 s (50 atoms, 12 k-points, light settings) to 7 s (100 atoms, 3×3×3 k-mesh, light settings) on one H100 GPU, summing to 19 s.", "r²SCAN+U search for the lowest filling of the orbitals, 2 runs (50 atoms, 12 k-points, spin-polarised, light settings): 36 s to 2.0 min each on 4 vCPUs.", "r²SCAN+U relaxation (50 atoms, 96 k-points, spin-polarised, 6 steps): 2.2 min on 16 vCPUs (Intel Xeon).", "r²SCAN+U single point with band energies (50 atoms, 288 k-points, bands at 62 k-points, spin-polarised): 7 s on one H100 GPU.", "r²SCAN+U single point with band energies (50 atoms, 288 k-points, bands at 3 k-points, spin-polarised): 2.0 min on 16 vCPUs (Intel Xeon).", "Together these used 9.0 vCPU-hours and 26 s of an H100."]}}